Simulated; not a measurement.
{"formula": "MgSe", "space_group": "P4_2/mnm", "property": "effective masses", "method": {"name": "r²SCAN+rVV10 without spin–orbit coupling or phonons, as the bare bands' conductivity masses, averaged over each edge's carriers at 300 K", "program": "The DFT code and BoltzTraP2 26.3.1", "known_error": "In our tests against HSE06 with spin–orbit coupling, r²SCAN's mean masses were 8% off for the electrons of 12 semiconductors and 13% off for the holes of nine, which were mostly too light."}, "notes": ["A carrier's mass is the harmonic mean over directions.", "The distance to the next band is the least at one k-point, among the states within 0.1 eV of the edge.", "The remaining notes are on the crystal's structure and ground state.", "The gap in r²SCAN+rVV10 is typically 20 to 30% too narrow, by our tests."], "structure": {"cell": {"a": 7.126, "c": 4.271}, "sites": [["Mg", "4f", 0.172, 0.172, 0], ["Se", "4g", 0.1904, 0.8096, 0]], "relaxed_in": "r²SCAN+rVV10", "starting_structure": "a calculated one from the Alexandria database"}, "values": {"electron_mass_mₑ": 0.23, "electron_density_of_states_mass_mₑ": 0.23, "effective_density_of_conduction_states_at_300_K_per_cm3": 2.7e+18, "conduction_bottom_at": "Γ", "distance_to_the_next_conduction_band_eV": 1.18, "hole_mass_mₑ": 1.4, "hole_masses_by_direction_mₑ": {"in the ab plane": 1.2, "along c": 2.2}, "hole_density_of_states_mass_mₑ": 2.1, "effective_density_of_valence_states_at_300_K_per_cm3": 7.8e+19, "valence_top_at": "Γ", "distance_to_the_next_valence_band_eV": 0.04}, "ground_state": {"method": "r²SCAN+rVV10", "program": "dft", "energy_above_hull_meV_per_atom": 53, "magnetic_order": "none"}, "notes_on_the_results": {"notes": ["The remaining notes are on the crystal's structure and ground state.", "The crystal lies 53 meV per atom above another structure of this formula, a measured one (COD 9008673) in space group Fm-3m."]}, "run_times": {"this_property": ["r²SCAN+rVV10 single point with band energies (8 atoms, 48 k-points, bands at 36 k-points): 12 s on 4 vCPUs (AMD EPYC).", "r²SCAN+rVV10 single point with band energies, 5 runs (8 atoms, 48 k-points): from 7 s (bands at 134 k-points) to 9 s (bands at 320 k-points) on 16 vCPUs (AMD EPYC), summing to 39 s.", "BoltzTraP2, band interpolation and Boltzmann transport (8 atoms, 5 bands, 415 irreducible k-points): 10 s on 4 vCPUs (AMD EPYC).", "Together these used 12 vCPU-minutes."]}}